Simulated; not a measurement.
{"formula": "CuCr2O4H", "space_group": "P-6m2", "property": "band gap", "method": {"name": "HSE06, without phonons or spin–orbit coupling", "program": "dft", "known_error": "In our tests on 44 magnetic insulators of 3d metals, HSE06 missed the measured gap, mostly an edge of absorption, by 0.7 eV on average, and was usually too wide."}, "notes": ["Whether the gap is direct is judged in the zone of the magnetic cell, which is twice as large as the crystal's primitive cell and folds its bands.", "Excitations within a partly filled d shell can absorb light far below this gap.", "The remaining notes are on the crystal's structure and ground state.", "r²SCAN binds monovalent Cu in oxides too weakly against divalent Cu and the metal, by about 0.1 eV for each Cu atom in our test against measurement. So it makes Cu₂O unstable against CuO and Cu, though the real one is stable.", "r²SCAN+U can choose the wrong magnetic order, or give one to a crystal that really has none."], "caution": "The crystal's structure or ground state is in some doubt; see the notes after the results.", "values": {"band_gap_eV": 3.51, "gap_type": "indirect", "least_direct_gap_eV": 3.75, "sizes_of_the_largest_moments_within_atomic_spheres_μB": {"Cr": 2.47}}, "structure": {"cell": {"a": 2.979, "c": 10.104}, "sites": [["Cu", "1a", 0, 0, 0], ["Cr", "2h", "1/3", "2/3", 0.2817], ["O", "2g", 0, 0, 0.1817], ["O", "2i", "2/3", "1/3", 0.3812], ["H", "1f", "2/3", "1/3", 0.5]], "relaxed_in": "r²SCAN+U (U = 1 eV on Cr)", "starting_structure": "a calculated one from the Open Quantum Materials Database"}, "ground_state": {"method": "r²SCAN+U", "program": "dft", "energy_above_hull_meV_per_atom": 8, "band_gap_eV": 2.3, "magnetic_order": "antiferromagnetic"}, "notes_on_the_results": {"notes": ["The remaining notes are on the crystal's structure and ground state.", "In its magnetic order, a distortion strains the crystal by up to 0.5% and shifts atoms by up to 0.01 Å, which is averaged out in the structure that is given."]}, "run_times": {"this_property": ["HSE06 single point with band energies (16 atoms, 40 k-points, bands at 10 k-points, spin-polarised): 2.0 min on 16 vCPUs (Intel Xeon)."]}}